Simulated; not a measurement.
{"formula": "Rb2TlNpBr6", "space_group": "P2_1/c", "property": "magnetic ordering temperature, exchange couplings and magnons", "method": {"name": "r²SCAN+U (U = 1 eV on Np) fit to collinear orders' energies, with a classical Monte Carlo", "program": "The DFT code and UppASD 6.0.2", "known_error": "Our tests had too few crystals with such spins to give its error."}, "notes": ["These values belong to the calculated collinear order, which may well not be the real one, and another order would have others.", "The couplings are from the energies of collinear orders, with the relaxed crystal held. 13 runs were made, in cells of up to 40 atoms. The k-meshes have 8 to 12 points.", "The Curie–Weiss temperature is much rougher than an ordering temperature, and can have the wrong sign where couplings compete.", "With the same couplings, quantum spins S would have mean-field and Curie–Weiss temperatures (S + 1)/S times as large as these classical ones.", "With a U the couplings and magnons may still be too strong. Classical spins order too low, which can hide that in the temperature.", "The remaining notes are on the crystal's structure and ground state.", "The ground state's moments on neptunium are the spins alone, without the orbital moments that spin–orbit coupling brings. The real moments on neptunium, and their order, may be quite different, or they may vanish.", "With spin–orbit coupling a gap in r²SCAN+U is usually too narrow, so it needn't be nearer the real one than the gap without.", "r²SCAN+U can choose the wrong magnetic order, or give one to a crystal that really has none."], "caution": "Some of these results are doubtful; see the notes after them.", "structure": {"cell": {"a": 7.926, "b": 8.705, "c": 13.756, "beta": 123.15}, "sites": [["Rb", "4e", 0.212, 0.0857, 0.7477], ["Tl", "2a", 0, 0, 0], ["Np", "2d", 0.5, 0, 0.5], ["Br", "4e", 0.1456, 0.1763, 0.4437], ["Br", "4e", 0.2696, 0.7146, 0.4344], ["Br", "4e", 0.3917, 0.0497, 0.264]], "relaxed_in": "r²SCAN+U (U = 1 eV on Np)", "starting_structure": "a calculated one from the Alexandria database"}, "values": {"curie_temperature_K": null}, "ground_state": {"method": "r²SCAN+U", "program": "dft", "energy_above_hull_meV_per_atom": 22, "magnetic_order": "ferromagnetic", "kind_of_order_is_decided_in_this_method": false}, "notes_on_the_results": {"notes": ["The fit is too poor for any of the figures below to be given as a value. Such a misfit comes from couplings of more than two spins, from orbitals that are filled differently in different orders, or from longer couplings than could be fitted.", "They are fitted to E = −Σ J e·e over pairs of unit vectors, so a positive J favours parallel spins. There are 4 couplings, out to 8.7 Å, which take in those of longer bonds. Of the couplings, 3 are too small to tell from none, and taken as none. The fit misses the energies by 0.02 meV per spin, where those energies span 0.07 meV per spin. The spins are Np 4.0 μB, by the orders' net moments. Spin–orbit coupling is left out, and the functional describes the f moments of Np badly, so what follows may be far from the truth.", "The chief couplings in meV, each with the first atom's number of such neighbours: Np–Np +0.02 (2 at 8.71 Å).", "All of one atom's couplings add up to: Np +0.04 meV.", "In the model this order is stable against every small turn, so no spiral, canting or other order lies lower.", "In a classical Monte Carlo (UppASD) it orders at 0.00 K, against 0.14 K in mean field. Its couplings of over a twentieth of the strongest join the spins only into chains. The Monte Carlo's figure then rests on what little holds the order together, and on the shape of the sample that was simulated, so it isn't given as a value. Whether and where the real crystal orders would also depend on quantum fluctuations and on the anisotropy, which is left out. The Curie–Weiss temperature is +0.14 K for these classical spins.", "Magnons, by UppASD's linear spin-wave theory without anisotropy: their band is 0.04 meV wide, and the long waves depend too much on distant couplings to be settled.", "The remaining notes are on the crystal's structure and ground state.", "The magnetic order is undecided, since the lowest states are too close to rank with confidence. The spins lie 7.9 Å or more apart and hardly couple, so they would be paramagnetic at all but the lowest temperatures."]}, "run_times": {"this_property": ["r²SCAN+U single point, 12 runs (spin-polarised): from 43 s (20 atoms, 12 k-points) to 99 s (40 atoms, 9 k-points) on 16 vCPUs (Intel Xeon), summing to 14 min.", "r²SCAN+U single point (20 atoms, 12 k-points, spin-polarised): 1.9 min on 4 vCPUs (Intel Xeon).", "UppASD, classical Heisenberg Monte Carlo temperature scan with the model's ground state and spin waves (2 spins and 2 couplings per cell, supercells of some thousands of spins): 40 s on 16 vCPUs (AMD EPYC).", "Together these used 4.2 vCPU-hours."]}}